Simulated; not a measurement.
{"formula": "NH4Co(HCO2)Cl2", "space_group": "C2/c", "property": "electronic permittivity and Born charges", "method": {"name": "HSE06 perturbation theory, with the ions held, on the structure from r²SCAN+U+rVV10 (U = 2.3 eV on Co), in its magnetic order", "program": "dft", "known_error": "In our tests of HSE06 on 15 magnetic insulators, beside four in which it gave no value or didn't finish, the electronic permittivity was typically 6% from the measured one, and no crystal's mean error was much over 10%, except in two compounds of Eu, whose values were 20 and 51% too high, but no tested crystal was molecular or hydrogen-bonded or was made of layers or chains."}, "notes": ["The indices and the reflectance, at normal incidence, hold well below the gap and above the vibrations, and the polarisability is by Clausius and Mossotti's relation. A single permittivity is a mean over directions, and the single index and the reflectance follow from the mean electronic permittivity. The principal indices are listed lowest first, and the birefringence is their spread.", "Tensors have x along a and y in the plane of a and b, and a Born tensor is that of the atom at its site's listed position, with a row for each direction of the field. An element's sites are numbered in the structure's order.", "The structure's stability wasn't tested in HSE06.", "The remaining notes are on the crystal's structure and ground state.", "In our tests on oxides, the gap in r²SCAN with a U missed measured ones by 0.5 eV on average, and was about as often too wide as too narrow.", "r²SCAN+U+rVV10 can choose the wrong magnetic order, or give one to a crystal that really has none."], "structure": {"cell": {"a": 7.564, "b": 11.293, "c": 6.82, "beta": 108.15}, "sites": [["N", "4e", 0, 0.3223, 0.25], ["H", "4e", 0, 0.6767, 0.25], ["H", "8f", 0.0191, 0.2698, 0.3797], ["H", "8f", 0.1127, 0.3763, 0.2677], ["Co", "4a", 0, 0, 0], ["C", "4e", 0, 0.7739, 0.25], ["O", "8f", 0.0137, 0.1762, 0.5901], ["Cl", "8f", 0.2347, 0.0443, 0.3315]], "relaxed_in": "r²SCAN+U+rVV10 (U = 2.3 eV on Co)", "starting_structure": "a calculated one from the Materials Project"}, "values": {"electronic_permittivity": 2.72, "refractive_index": 1.65, "principal_refractive_indices": [1.589, 1.609, 1.748], "birefringence": 0.16, "reflectance_below_the_gap": 0.06, "electronic_polarisability_Å3_per_formula_unit": 12.1, "electronic_permittivity_tensor": [[2.61, 0, -0.19], [0, 2.59, 0], [-0.19, 0, 2.97]], "born_charges_e": [{"site": "N", "mean": -0.76, "tensor": [[-0.54, 0, 0.14], [0, -0.81, 0], [0.15, 0, -0.95]]}, {"site": "H1", "mean": 0.07, "tensor": [[0.25, 0, 0], [0, -0.07, 0], [0.03, 0, 0.02]]}, {"site": "H2", "mean": 0.6, "tensor": [[0.29, 0.15, -0.18], [0.12, 0.63, -0.39], [-0.18, -0.4, 0.88]]}, {"site": "H3", "mean": 0.46, "tensor": [[0.54, 0.29, 0.02], [0.24, 0.48, 0], [-0.02, -0.01, 0.37]]}, {"site": "Co", "mean": 2.06, "tensor": [[1.9, 0.12, -0.23], [0, 1.81, -0.09], [-0.2, -0.29, 2.48]]}, {"site": "C", "mean": 1.61, "tensor": [[0.72, 0, -1.13], [0, 1.21, 0], [-1.1, 0, 2.91]]}, {"site": "O", "mean": -1.5, "tensor": [[-0.83, 0.31, 0.68], [0.05, -1.44, -0.23], [0.67, -0.67, -2.22]]}, {"site": "Cl", "mean": -1.06, "tensor": [[-1.17, -0.05, 0.09], [-0.1, -0.75, -0.08], [0.08, -0.07, -1.26]]}]}, "ground_state": {"method": "r²SCAN+U+rVV10", "program": "dft", "energy_above_hull_meV_per_atom": 51, "magnetic_order": "antiferromagnetic"}, "run_times": {"this_property": ["HSE06 single point (24 atoms, 12 k-points, spin-polarised): 33 s on 16 vCPUs (AMD EPYC).", "HSE06 DFPT permittivity and Born charges with their ground state (24 atoms, 12 k-points, further k-points of its own for the field's response, spin-polarised): 5.7 min on 16 vCPUs (Intel Xeon).", "Together these used 1.7 vCPU-hours."]}}